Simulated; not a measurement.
{"material": "P-6m2 TaN(10-11) on R-3m Sb(0001)", "family": "joints between two conductors", "design": {"substrate": "Sb", "film": "TaN P-6m2", "fit": 1}, "method": "One abrupt interface between two stoichiometric slabs in vacuum, at 0 K, with the film strained to the substrate. Indices are on the axes of each space group's standard setting. Each crystal was relaxed beforehand in r²SCAN+rVV10 in VASP. The learned potential PET-MAD ranked its faces and endings, and with D3 chose the arrangement, and but for magnetic metals and some other magnets set the film's thinning and inner displacements and each slab's far face, which DFT holds as they are. r²SCAN+rVV10 in our DFT code (PAW, 480 eV, dipole correction) relaxed up to 6 Å on each side of the interface, and the same atoms of each slab alone, for up to three pairs of endings. The values are those of the pair with the highest work of separation less the cost of its two cuts, which is the potential's less what the bare slabs gain in DFT.", "check_against_measurements": {"summary": "The works were compared with published values for 30 pairs. The 6 pairs of solid elements, whose values rest on estimated surface energies, were 0.27 J/m² off (root mean square), but the 24 of a metal on a carbide, nitride or boride, mostly measured as liquid drops and then raised by 28% (the median by which the solid metals' calculated surface energies exceed their liquids' measured surface tensions), were 1.3 J/m² too high on average, and their differences hardly beat predicting none (1.15 against 1.26 J/m²). The work functions of 41 faces, nearly all of elements, were 0.31 eV off, and 0.11 eV too low on average. Works between other compounds, and the distance, are unchecked. About a fifth of the library was added after this comparison: most of its magnets, ordered alloys and semimetals, every crystal of over 24 atoms, and those with Pr, Nd or a noble gas.", "properties": {"work of separation": {"bar": "missed, with an error in a change of 1.18 J/m², against a bar of 0.45 and 1.44 for predicting no change", "least_change_taken_as_resolved": "1.45 J/m²"}, "contact potential": {"bar": "missed, with an error in a change of 0.41 eV, against a bar of 0.30 and 0.82 for predicting no change", "least_change_taken_as_resolved": "0.45 eV"}}}, "warnings": ["Nothing tests how far the two crystals would react in time, or whether this interface could be grown. Other faces, endings or oxygen contents can give very different values."], "caution": "Some of these results are doubtful; see the notes after them.", "substrate": {"formula": "Sb", "space_group": "R-3m", "lattice_lengths_A": [4.33, 4.33, 11.337], "face": "(0001)", "cells_in_the_ending": 1, "outer_planes_before_relaxing": "Sb, Sb at 1.5 Å", "bare_work_function_eV": 4.25}, "film": {"formula": "TaN", "space_group": "P-6m2", "lattice_lengths_A": [2.931, 2.931, 2.881], "face": "(10-11)", "cells_in_the_ending": 1, "outer_planes_before_relaxing": "Ta, N at 0.3 Å, Ta at 1.9 Å, N at 2.2 Å", "on_the_relaxed_bare_face": "each element's outermost atom lies at a depth of 0.0 Å for Ta and 0.4 Å for N", "note": "The lattice lengths are the unstrained crystal's, and the bare levels the strained film's.", "bare_work_function_eV": 4.57}, "fit": "6 cells of TaN(10-11) on 4 of Sb(0001), with [10-1-2] along [10-10], in 64.9 Å² and 116 atoms; the film is strained by −1.5% and −2.3% in the plane and +1.1% along its normal", "values": {"work_of_separation_J_per_m2": 2.37, "shortest_distance_across_A": 2.82, "contact_potential_eV": 0.31}, "standard_errors": {}, "definitions": {"work_of_separation_J_per_m2": "The energy to part the interface into two relaxed slabs, with the film still strained.", "shortest_distance_across_A": "The shortest distance between an atom of the substrate and one of the film.", "contact_potential_eV": "The film's work function less the substrate's, on the bare faces that join."}, "search": ["the learned potential PET-MAD, with D3's dispersion, relaxed 32 placings, and has a work of separation of 2.48 J/m² for this one", "Sb ends, before relaxing and in one cell of its face, in Sb, Sb at 1.5 Å", "TaN ends, before relaxing and in one cell of its face, in Ta, N at 0.3 Å, Ta at 1.9 Å, N at 2.2 Å"], "other_endings": [], "bonding": "shortest distance across 2.82 Å (Ta–Sb, the film's atom first); contacts within 1.17 times their covalent radii and 0.7 Å of both atoms' shortest: Ta–Sb 20.0 per nm² at 2.82–3.53 Å", "structure": {"cell_A": [[0.0, 7.499, 0.0], [-8.659, 0.0, 0.0], [0.0, 0.0, 40.32]], "symbols": "Sb Sb Sb Sb Sb Sb Sb Sb Sb Sb Sb Sb Sb Sb Sb Sb Sb Sb Sb Sb Sb Sb Sb Sb Sb Sb Sb Sb Sb Sb Sb Sb N Ta N Ta N Ta N Ta N Ta N Ta N Ta N Ta N Ta N Ta N Ta N Ta N Ta N Ta N Ta N Ta N Ta N Ta N Ta N Ta N Ta N Ta N Ta N Ta N Ta N Ta N Ta N Ta N Ta N Ta N Ta N Ta N Ta N Ta N Ta N Ta N Ta N Ta N Ta N Ta N Ta N Ta", "substrate_atoms": 32, "positions_from_the_learned_potential_A": [[-4.33, 0.01, 6.62], [-2.16, 1.25, 8.12], [-4.32, 2.5, 10.44], [-2.16, 3.75, 11.93], [-2.16, 1.25, 14.19], [-4.31, 2.48, 15.7], [-4.35, 0.02, 17.87], [-2.56, 1.57, 19.52], [-6.49, 3.75, 6.62], [-4.33, 5.0, 8.12], [-6.49, 6.25, 10.44], [-4.33, 7.5, 11.93], [-4.33, 5.0, 14.19], [-6.47, 6.27, 15.69], [-7.12, 5.17, 19.42], [-4.18, 5.11, 19.43], [-8.66, 0.01, 6.62], [-6.49, 1.25, 8.12], [-8.65, 2.5, 10.44], [-6.49, 3.75, 11.93], [-6.49, 1.25, 14.19], [-0.03, 2.53, 15.7], [-8.2, 0.78, 19.35], [-5.65, 2.08, 19.57], [-2.16, 3.75, 6.62], [-8.66, 5.0, 8.12], [-2.16, 6.25, 10.44], [-0.0, 7.5, 11.93], [-8.66, 5.0, 14.19], [-2.22, 6.24, 15.72], [-2.12, 3.71, 17.68], [-1.26, 5.7, 19.62], [-1.25, 5.61, 33.7], [-8.46, 7.11, 33.46], [-1.25, 0.16, 31.85], [-1.25, 5.51, 31.55], [-8.46, 6.02, 29.92], [-1.25, 0.12, 29.63], [-8.46, 0.62, 28.03], [-8.46, 5.97, 27.71], [-1.25, 6.47, 26.13], [-8.46, 0.57, 25.79], [-8.46, 4.8, 24.21], [-1.25, 6.42, 23.86], [-8.46, 6.87, 22.38], [-7.01, 1.01, 21.92], [-2.69, 1.86, 33.7], [-1.24, 3.36, 33.46], [-2.69, 3.91, 31.85], [-2.69, 1.76, 31.55], [-1.25, 2.27, 29.92], [-2.69, 3.87, 29.63], [-1.25, 4.37, 28.03], [-1.25, 2.22, 27.71], [-2.69, 2.72, 26.12], [-1.25, 4.32, 25.79], [-1.25, 1.06, 24.2], [-2.68, 2.67, 23.85], [-1.24, 3.13, 22.33], [-8.47, 4.75, 21.93], [-4.13, 5.61, 33.7], [-2.69, 7.11, 33.46], [-4.13, 0.16, 31.85], [-4.13, 5.51, 31.55], [-2.69, 6.02, 29.92], [-4.13, 0.12, 29.63], [-2.69, 0.62, 28.03], [-2.69, 5.97, 27.71], [-4.13, 6.47, 26.12], [-2.69, 0.57, 25.79], [-2.69, 4.81, 24.21], [-4.13, 6.43, 23.85], [-2.7, 6.91, 22.35], [-1.21, 1.0, 21.9], [-5.58, 1.86, 33.7], [-4.13, 3.36, 33.46], [-5.58, 3.91, 31.85], [-5.58, 1.76, 31.55], [-4.13, 2.27, 29.92], [-5.58, 3.87, 29.63], [-4.13, 4.37, 28.03], [-4.13, 2.22, 27.71], [-5.57, 2.72, 26.13], [-4.13, 4.32, 25.79], [-4.13, 1.06, 24.2], [-5.57, 2.67, 23.86], [-4.13, 3.16, 22.37], [-2.7, 4.78, 21.92], [-7.02, 5.61, 33.7], [-5.57, 7.11, 33.46], [-7.02, 0.16, 31.85], [-7.02, 5.51, 31.55], [-5.58, 6.02, 29.92], [-7.02, 0.12, 29.63], [-5.58, 0.62, 28.03], [-5.58, 5.97, 27.71], [-7.02, 6.47, 26.13], [-5.58, 0.57, 25.79], [-5.58, 4.81, 24.2], [-7.02, 6.42, 23.86], [-5.58, 6.9, 22.33], [-4.14, 1.04, 21.9], [-8.46, 1.86, 33.7], [-7.02, 3.36, 33.46], [-8.46, 3.91, 31.85], [-8.46, 1.76, 31.55], [-7.02, 2.27, 29.92], [-8.46, 3.87, 29.63], [-7.02, 4.37, 28.03], [-7.02, 2.22, 27.71], [-8.46, 2.72, 26.13], [-7.02, 4.32, 25.79], [-7.02, 1.06, 24.21], [-8.46, 2.66, 23.86], [-7.03, 3.14, 22.37], [-5.6, 4.77, 21.91]], "relaxed_positions_A": [[-4.33, 0.01, 6.62], [-2.16, 1.25, 8.12], [-4.32, 2.5, 10.44], [-2.16, 3.75, 11.93], [-2.16, 1.25, 14.19], [-4.33, 2.5, 15.7], [-4.4, 0.05, 17.88], [-2.54, 1.53, 19.48], [-6.49, 3.75, 6.62], [-4.33, 5.0, 8.12], [-6.49, 6.25, 10.44], [-4.33, 7.5, 11.93], [-4.33, 5.0, 14.19], [-6.49, 6.26, 15.7], [-7.08, 5.22, 19.39], [-4.17, 5.17, 19.45], [-8.66, 0.01, 6.62], [-6.49, 1.25, 8.12], [-8.65, 2.5, 10.44], [-6.49, 3.75, 11.93], [-6.49, 1.25, 14.19], [-0.02, 2.53, 15.75], [-8.13, 0.69, 19.27], [-5.65, 2.12, 19.57], [-2.16, 3.75, 6.62], [-8.66, 5.0, 8.12], [-2.16, 6.25, 10.44], [0.0, 7.5, 11.93], [-8.66, 5.0, 14.19], [-2.21, 6.26, 15.74], [-2.14, 3.71, 17.72], [-1.26, 5.67, 19.61], [-1.24, 5.57, 33.72], [-8.45, 7.08, 33.47], [-1.24, 0.12, 31.87], [-1.23, 5.48, 31.57], [-8.45, 5.99, 29.94], [-1.23, 0.08, 29.65], [-8.45, 0.59, 28.05], [-8.45, 5.94, 27.73], [-1.24, 6.44, 26.12], [-8.45, 0.55, 25.8], [-8.45, 4.79, 24.2], [-1.24, 6.4, 23.87], [-8.45, 6.85, 22.37], [-7.0, 0.99, 21.92], [-2.68, 1.82, 33.72], [-1.23, 3.33, 33.47], [-2.68, 3.87, 31.87], [-2.68, 1.73, 31.57], [-1.24, 2.24, 29.94], [-2.68, 3.83, 29.65], [-1.24, 4.34, 28.05], [-1.24, 2.19, 27.73], [-2.68, 2.69, 26.12], [-1.23, 4.3, 25.8], [-1.24, 1.04, 24.19], [-2.67, 2.65, 23.86], [-1.22, 3.12, 22.33], [-8.45, 4.74, 21.93], [-4.12, 5.57, 33.72], [-2.67, 7.08, 33.47], [-4.12, 0.12, 31.87], [-4.12, 5.48, 31.57], [-2.68, 5.99, 29.94], [-4.12, 0.08, 29.65], [-2.68, 0.59, 28.05], [-2.68, 5.94, 27.73], [-4.12, 6.44, 26.11], [-2.68, 0.55, 25.8], [-2.68, 4.79, 24.19], [-4.12, 6.41, 23.86], [-2.68, 6.89, 22.35], [-1.19, 0.99, 21.9], [-5.57, 1.82, 33.72], [-4.12, 3.33, 33.47], [-5.56, 3.87, 31.87], [-5.56, 1.73, 31.57], [-4.12, 2.24, 29.94], [-5.56, 3.83, 29.65], [-4.12, 4.34, 28.05], [-4.12, 2.19, 27.73], [-5.56, 2.69, 26.12], [-4.12, 4.3, 25.8], [-4.12, 1.05, 24.18], [-5.57, 2.66, 23.87], [-4.12, 3.15, 22.36], [-2.68, 4.78, 21.94], [-7.01, 5.57, 33.72], [-5.56, 7.08, 33.47], [-7.01, 0.12, 31.87], [-7.01, 5.48, 31.57], [-5.56, 5.99, 29.94], [-7.01, 0.08, 29.65], [-5.56, 0.59, 28.05], [-5.56, 5.94, 27.73], [-7.01, 6.44, 26.12], [-5.57, 0.55, 25.8], [-5.56, 4.79, 24.19], [-7.01, 6.4, 23.87], [-5.56, 6.89, 22.33], [-4.13, 1.04, 21.92], [-8.45, 1.82, 33.72], [-7.0, 3.33, 33.47], [-8.45, 3.87, 31.87], [-8.45, 1.73, 31.57], [-7.01, 2.24, 29.94], [-8.45, 3.83, 29.65], [-7.01, 4.34, 28.05], [-7.01, 2.19, 27.73], [-8.45, 2.69, 26.12], [-7.01, 4.3, 25.8], [-7.01, 1.04, 24.2], [-8.45, 2.65, 23.87], [-7.01, 3.11, 22.36], [-5.58, 4.76, 21.91]], "largest_force_eV_per_A": 0.019}, "notes_on_the_results": {"warnings": ["Sb has few states at its Fermi level, which its faces, strain or doping can therefore move, and it's calculated without spin–orbit coupling.", "The joined cell has rearranged, moving an atom of Sb in Sb by 2.1 Å, and another search could end elsewhere."]}, "run_times": ["structure search with the learned potential PET-MAD and D3 (116 atoms): 188 s on 16 vCPUs (AMD EPYC).", "r²SCAN+rVV10 relaxation of a slab in our DFT code, 3 runs (32 to 116 atoms): 28 to 133 s each on 16 vCPUs (AMD EPYC).", "r²SCAN+rVV10 single point of a slab in our DFT code (116 atoms): 418 s on 60 vCPUs (Intel Xeon).", "r²SCAN+rVV10 single point of a slab in our DFT code, 2 runs (32 to 84 atoms): 88 s each on 16 vCPUs (AMD EPYC)."]}